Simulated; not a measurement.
{"formula": "La2N2Se", "space_group": "C2/c", "property": "relaxed structure and formation energy", "method": {"name": "r²SCAN", "program": "dft", "known_error": "On compounds other than oxides and halides in our tests, it missed measured formation enthalpies by 0.06 eV per atom and volumes by 1.6% on average. Its competing phases and elements may have used any of our builds. Put on one zero, their energies agreed within 0.13 meV per atom in nine of ten, but about one magnetic run in fifty ended in another state."}, "notes": ["A learned potential took the relaxation's first steps, and DFT finished it. No distortion of lower symmetry was looked for, except any that an order of spins or orbitals brings, so the crystal may be unstable against one.", "The hull is built from a list of measured and predicted phases of these elements, in the same method. Most of those were relaxed by a learned potential and then loosely by DFT, which in a few left the potential's cell as it was.", "The formation energy is relative to double hcp La, N₂ molecules and trigonal Se.", "Our list of phases has no other structure of this formula, so none was compared."], "structure": {"cell": {"a": 14.236, "b": 4.257, "c": 6.76, "beta": 100.94}, "sites": [["La", "8f", 0.1474, 0.2162, 0.148], ["N", "8f", 0.2226, 0.3677, 0.5305], ["Se", "4e", 0, 0.7237, 0.25]], "relaxed_in": "r²SCAN", "before_relaxation": {"source": "a calculated one from the Alexandria database", "space_group": "C2/c", "cell": {"a": 14.22, "b": 4.272, "c": 6.778, "beta": 100.87}, "sites": [["La", "8f", 0.147, 0.2187, 0.1474], ["N", "8f", 0.223, 0.3678, 0.5306], ["Se", "4e", 0, 0.7239, 0.25]]}}, "values": {"formation_energy_eV_per_atom": -1.729, "energy_above_hull_meV_per_atom": 0, "cohesive_energy_eV_per_atom": 5.72, "band_gap_eV": 0.86, "gap_is_direct": false, "least_direct_gap_eV": 0.99, "density_g_per_cm3": 6.35, "volume_Å3_per_atom": 20.11, "magnetic_order": "none", "dimensions_of_bonding": 3, "is_polar": false, "nearest_neighbours_Å": {"N–N": 1.38, "La–N": 2.29, "La–Se": 3.09}, "neighbours": {"La": "5 N (1 at 2.29 and 4 at 2.60 to 2.88 Å) and 3 Se (1 at 3.09, 1 at 3.13 and 1 at 3.18 Å) [1 more N at 3.66 Å]", "N": "1 N at 1.38 Å and 5 La (1 at 2.29 and 4 at 2.60 to 2.88 Å)", "Se": "6 La (2 at 3.09, 2 at 3.13 and 2 at 3.18 Å)"}, "shortest_distances_of_other_pairs_Å": {"La–La": 3.67}, "lowest_mixture_of_other_formulas": [{"formula": "La4N2Se3", "space_group": "C2/c", "share_of_atoms": 0.6, "formation_energy_eV_per_atom": -2.14, "structure_is_from": "the Materials Project"}, {"formula": "LaN2", "space_group": "C2/c", "share_of_atoms": 0.4, "formation_energy_eV_per_atom": -1.047, "structure_is_from": "OQMD"}], "energy_above_that_mixture_meV_per_atom": -26}, "notes_on_the_results": {"notes": ["Through its 5 N and 3 Se, La shares faces with 4 La, edges with 10 La, and corners with 3 La.", "The relaxed crystal is itself among the listed phases, one from Alexandria.", "No moments survive from a start with parallel spins.", "The band gap is indirect, from a point near k = (1, 0.43, 0) to the zone-boundary point k = (1, 0, 0). The least direct gap lies at a point near k = (1, 0.44, 0). Here k is in the reciprocal axes of the conventional cell.", "At its size, the gap in r²SCAN is typically 20 to 40% too narrow, by our tests, and can be under half the real one."]}, "run_times": {"relaxation_and_ground_state": ["The learned potential PET-MAD, first guess at the structure, which DFT may not use (10 atoms): 10 s on 4 vCPUs (AMD EPYC).", "r²SCAN single point, 3 runs (10 atoms): from 14 s (60 k-points, spin-polarised) to 29 s (288 k-points) on 4 vCPUs (AMD EPYC), summing to 59 s.", "r²SCAN relaxation (10 atoms, 120 k-points, 6 steps): 7 s on 16 vCPUs (AMD EPYC).", "r²SCAN single point with band energies (10 atoms, 135 k-points, bands at 194 k-points): 15 s on 16 vCPUs (AMD EPYC).", "r²SCAN single point with band energies (10 atoms, 135 k-points, bands at 14 k-points): 13 s on 4 vCPUs (AMD EPYC).", "Together these used 11 vCPU-minutes."]}}